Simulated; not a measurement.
{"formula": "AgMgVO4", "space_group": "Pnma", "property": "point defect", "of": {"defect": "Mg on Ag's site"}, "method": {"name": "HSE06 supercell at one k-point, with the atoms held where r²SCAN left them after a search in PBEsol, and corrected for its size", "program": "VASP 6.6.1, with our DFT code for the band gap and the permittivities, and pydefect 0.10.1 for the correction", "known_error": "This sort of defect wasn't checked systematically, but donors' levels deeper than 0.1 eV were 0.3 eV from measured ones on average, and anion vacancies' 0.5 eV."}, "notes": ["Charges from +1 to −3 were calculated, in a supercell of 112 atoms whose images lie 11.6 Å apart. There, at one mean-value k-point, away from Γ, VASP relaxed 19 defect structures with PBEsol, and then, with r²SCAN, the best at each charge that the defect held. A relaxation stops, often at its first step in the second functional, once it is predicted to gain under 4 meV more in the first or 8 meV in the second, and that gain is counted. One that runs out of steps may have up to 50 meV left. The size correction (after Kumagai and Oba) uses a static permittivity of 13 to 30 by axis.", "In such a compound of V, HSE06's gap may be too wide as well as too narrow, and the levels' depths err with it.", "The remaining notes are on the crystal's structure and ground state.", "r²SCAN puts Cu's and Ag's filled d levels too high, so such a compound's gap is typically 0.8 to 1.5 eV too narrow, and can close."], "caution": "Some of these results are doubtful; see the notes after them.", "structure": {"cell": {"a": 9.408, "b": 6.705, "c": 5.315}, "sites": [["Ag", "4c", 0.1507, 0.25, 0.4973], ["Mg", "4a", 0, 0, 0], ["V", "4c", 0.3218, 0.25, 0.023], ["O", "4c", 0.1348, 0.25, 0.0584], ["O", "4c", 0.3841, 0.25, 0.7141], ["O", "8d", 0.1144, 0.5516, 0.6833]], "relaxed_in": "r²SCAN", "starting_structure": "a calculated one from the Materials Project"}, "values": {"host_band_gap_eV": 3.82, "stable_charges": null, "transition_levels": [{"charges": "+1/0", "above_valence_band_eV": 2.66, "below_conduction_band_eV": 1.16}, {"charges": "0/-2", "above_valence_band_eV": null, "below_conduction_band_eV": null}]}, "ground_state": {"method": "r²SCAN", "program": "our DFT code", "energy_above_hull_meV_per_atom": 11, "magnetic_order": "none"}, "notes_on_the_results": {"notes": ["VASP then ran HSE06 on four of the defect's structures and on the perfect cell, with the atoms held. Those are the states that were stable in r²SCAN or might become so, and the hybrid hasn't tested any other charge. The valence-band top is the perfect cell's highest level, moved by r²SCAN's step from its k-point to the true top, and the gap of 3.8 eV is HSE06's by our DFT code.", "The study in r²SCAN has these doubts. At a charge of −1, but for the move of the conduction-band bottom to HSE06's, electrons are bound hardly more deeply than in the perfect crystal, if at all, and may lie on the host. So that charge isn't counted. Whether a charge more negative than 0 is stable isn't known, since that turns on an energy that this method can't give. The hybrid ran only on its structures, so a level beside a charge of −1 isn't settled here either.", "As the Fermi level rises through the gap, the defect's charge seems to go from +1 to 0, then −2. (+1/0) lies 2.66 eV above the valence-band top and 1.16 eV below the conduction-band bottom. (0/−2) isn't settled, and came out 2.89 eV above the valence-band top and 0.93 eV below the conduction-band bottom. It takes more than one electron at once (negative U), and there the charge −1 lies 0.35 eV higher.", "Counting from the valence-band top, the study from r²SCAN's energies, in the same gap, has (+1/0) at 3.00 eV; (0/−1) at 3.24 eV; (−1/−2) at 3.30 eV. Not all of that study's levels are settled.", "At a charge of +1, it has 4 O at 2.02 to 2.13 Å, where Ag had 4 O at 2.28 to 2.48 Å. At a charge of 0, with one unpaired electron and 95% of the atoms' spin on one V, it has 4 O at 2.01 to 2.07 Å, where Ag had 4 O at 2.28 to 2.48 Å. At a charge of −2, with three unpaired electrons and 95% of the atoms' spin on three V, it has 4 O at 1.99 to 2.09 Å, where Ag had 4 O at 2.28 to 2.48 Å.", "At a charge of −1, HSE06 leaves a force of 2.2 eV/Å, net of any in the perfect cell, on an atom of a localised state that misses being stable by 0.35 eV, so that state might gain up to some tenths of an eV by relaxing.", "Each charge's spin was chosen at a k-point that splits degenerate levels, and in PBEsol unless another came close there, so a higher one may be the true one. This Mg has its usual valence at a charge of +1, so at −2 the last electrons may be trapped on the host's atoms beside it. Only the nearest neighbours are listed, so longer bonds may be left out."]}, "run_times": {"this_property": ["Our DFT code, r²SCAN single point (28 atoms, 36 k-points): 16 s on 4 vCPUs (AMD EPYC).", "Our DFT code, HSE06 single point with band energies (28 atoms, 32 k-points, bands at 3 k-points): 2.3 min on 16 vCPUs (AMD EPYC).", "Our DFT code, r²SCAN single point with band energies (28 atoms, 64 k-points, bands at 4 k-points): 22 s on 4 vCPUs (AMD EPYC).", "Our DFT code, r²SCAN DFPT Γ-point phonons, permittivity and Born charges with their ground state (28 atoms, 48 k-points, further k-points of its own for the field's response): 2.2 min on 16 vCPUs (AMD EPYC).", "pydefect, finite-size charge corrections, 23 runs: 2 to 4 s each on 4 vCPUs, summing to 65 s.", "Its runs, timed or not, include those on the perfect crystal, and the semilocal search for the defect's structures."]}}